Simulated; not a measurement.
{"material": "amorphous SiO₂/largely crystalline HfO₂ with an oxide layer of 50% La and 50% Zr, at 3.6×10¹⁴ cations/cm²", "family": "thinner and thicker dipole layers between amorphous silica and largely crystalline hafnia", "design": {"dopant": "La", "codopant": "Zr", "share": 50, "cations": 4}, "added_cations_1e14_per_cm2": {"La": 1.81, "Zr": 1.81}, "method": "Learned potentials made this structure. NEP89 quenched the two films, and PET-MAD relaxed them, and then, with every mass set to 25 u, melted the middle of the stack at 5000 K, held it at 3200 K for 4.5 ps, cooled it to 1400 K in 9 ps and then to 100 K, and relaxed it. r²SCAN at 500 eV (PAW, Γ point, dipole correction) then relaxed it for up to 12 steps, towards 0.12 eV/Å. Atoms tagged 0 stayed where the potentials put them, and those tagged 2 moved as one body. The undoped stacks' and crystalline oxides' values were calculated beforehand in the DFT code, with the same PAW files. A threshold shift is the vacuum step of a blank, which is the same stack with a layer of HfO₂, less this stack's. The blank's layer has as many cations as this one. What HSE06 adds to the blank is taken from a blank with eight. No cell was tested for whether bonds still join the silica to the hafnia.", "check_against_measurements": "At this dose the method failed its check. With La, Al and Y, mean shifts from the blank were 0.165 V off, where predicting no shift gives 0.166, though the three came out in the measured order. From the stack with no layer, which wasn't the check's zero, they were 0.05 V off. The measured values were interpolated or scaled from other doses, and the other elements and quantities are unchecked at this one. Measured with La alone, in other stacks: −55 mV for each 10¹⁴/cm² (Suarez-Segovia et al., IEEE Electron Device Letters), and −0.35 V from a cap of unknown dose (Sato et al., VLSI Symposium 2008). No measured shift was compared for Zr.", "limits": "There is no silicon channel, gate metal or fixed charge, and the layer was put at the interface by hand. The potentials have no explicit long-range electrostatics. PET-MAD's energies favour large dipoles more than r²SCAN's do, so it probably exaggerates differences between layers. The slab's free faces can set its gap. The melt's height is fixed by an assumed volume for each oxide, which the added thickness mostly repeats.", "note": "This is one small glass. Its step scatters from glass to glass by 0.6 to 1.2 V, depending on the layer, so only the mean of many is a prediction. A state's shares are as the DFT code divides it among the atoms, and another division would give other shares.", "zero_of_the_shifts": "The blank only adds HfO₂ to HfO₂, which should shift nothing, yet its vacuum step lies 0.21 ± 0.05 V from that of the stack with no layer, for an unknown cause. So the zero of these shifts is unsure by about that much, and those from the blank were mostly more negative than the measured ones.", "threshold_shift_of_all_cells_V": {"mean": -0.257, "standard_error": 0.071, "cells": 127, "mean_from_the_stack_with_no_layer": -0.046}, "r2SCAN": {"vacuum_step_hafnia_less_silica_eV": -0.84, "slab_gap_eV": 3.881, "highest_filled_state_shares": {"O": 0.95, "Si": 0.0, "Hf": 0.05, "La": 0.0, "Zr": 0.0}, "lowest_empty_state_shares": {"O": 0.09, "Si": 0.0, "Hf": 0.01, "La": 0.89, "Zr": 0.0}, "threshold_shift_V": -0.866, "largest_force_left_eV_per_angstrom": 0.111, "dopants": {"La": {"effective_coordination_number": 5.05, "oxygen_bond_angstrom": 2.445, "share_of_its_oxygens_on_Si": 0.55, "share_of_its_oxygens_on_Hf": 0.64}, "Zr": {"effective_coordination_number": 3.96, "oxygen_bond_angstrom": 1.988, "share_of_its_oxygens_on_Si": 0.67, "share_of_its_oxygens_on_Hf": 0.33}}, "Si_O_Si_bridges": 43, "oxygens_on_one_Si": 10, "O_O_bonds": 0}, "structure_from_the_learned_potentials": {"cell_angstrom": [10.5, 10.5, 28.0], "elements": "O O O O O Si Si O Si Si Si Si O O O O O O Si O O O Si O Si Si O Si Si O O O O O O Si O O O O Si O O O O Si Si Si O O O Si Si Si O O O O O O O Si O O O Si O O Si Si O O Hf Hf O Hf Hf O Hf O O O O O Hf O O O O Hf O O Hf Hf Hf Hf Hf O Hf O O Hf Hf O O O O O O O O Hf O O Hf O Hf O O O O O Hf O O Hf O O O O O Hf O O O O Hf O Hf O O O Hf O O O O La La Zr O O Zr O O", "tags": "11100010101011010011110001001100010111001110101101010011110111000111000021212112221112111112212111112221211122222222222121111112212221112112122211111111111", "positions_angstrom": [[6.917, 0.671, 9.135], [1.612, 7.435, 10.053], [9.885, 2.462, 11.716], [3.056, 2.138, 5.267], [9.836, 2.84, 7.559], [6.588, 8.017, 8.516], [9.44, 7.411, 12.362], [6.633, 6.939, 7.312], [2.87, 8.194, 9.35], [5.746, 5.693, 6.824], [7.59, 5.716, 13.693], [9.728, 3.36, 6.005], [9.009, 0.101, 10.486], [3.472, 9.793, 12.79], [7.892, 8.933, 8.362], [4.005, 2.228, 13.513], [4.562, 0.267, 6.434], [6.863, 2.815, 7.5], [6.686, 7.394, 11.57], [2.111, 2.668, 11.766], [7.682, 4.196, 14.231], [6.421, 7.336, 9.971], [1.737, 2.535, 6.1], [1.404, 1.349, 7.176], [3.181, 6.99, 6.68], [0.67, 6.082, 10.058], [0.522, 5.616, 8.509], [4.098, 9.515, 7.301], [8.762, 1.252, 11.619], [8.657, 0.482, 13.026], [2.936, 9.624, 8.452], [5.341, 8.984, 8.19], [10.031, 4.957, 6.13], [1.701, 2.854, 14.275], [1.696, 6.51, 6.278], [0.749, 2.953, 10.894], [3.865, 8.482, 10.559], [9.358, 10.423, 15.318], [3.284, 7.019, 8.314], [5.412, 4.876, 8.185], [4.528, 9.419, 11.669], [0.673, 1.982, 9.591], [6.736, 5.922, 12.255], [1.871, 3.975, 6.869], [4.992, 4.914, 15.304], [6.883, 3.196, 5.905], [3.685, 5.628, 14.563], [2.804, 3.284, 13.141], [3.531, 8.483, 6.178], [2.372, 5.547, 15.485], [0.426, 2.668, 5.145], [9.814, 10.104, 13.815], [5.512, 3.273, 8.3], [0.095, 1.511, 8.132], [10.04, 6.728, 11.017], [8.101, 8.122, 11.812], [4.004, 7.138, 14.111], [10.139, 8.623, 13.213], [6.562, 4.777, 5.775], [5.167, 0.288, 11.05], [0.857, 4.572, 10.713], [8.305, 10.354, 9.023], [9.449, 0.382, 8.034], [4.343, 6.039, 6.1], [8.344, 2.953, 5.297], [6.152, 1.373, 10.383], [5.435, 2.704, 9.81], [5.676, 8.454, 12.324], [0.892, 5.282, 6.97], [4.426, 1.811, 6.058], [4.299, 2.592, 7.481], [5.72, 2.302, 5.21], [7.346, 1.729, 22.425], [0.317, 2.733, 18.692], [2.094, 0.586, 22.845], [0.34, 7.95, 18.744], [3.846, 1.736, 22.425], [5.692, 9.365, 19.168], [9.048, 0.042, 17.405], [2.091, 5.839, 22.853], [0.343, 2.989, 20.846], [9.094, 8.279, 22.794], [5.697, 4.112, 19.155], [0.3, 9.337, 17.306], [4.017, 2.807, 18.631], [5.598, 0.585, 22.848], [2.4, 0.006, 15.591], [5.555, 6.795, 19.062], [2.222, 1.716, 18.647], [7.342, 2.698, 18.692], [0.268, 1.411, 17.009], [0.341, 5.514, 21.038], [3.841, 6.989, 22.423], [1.933, 0.052, 17.509], [9.094, 9.647, 21.316], [5.628, 5.476, 17.47], [7.328, 7.993, 18.773], [3.77, 4.542, 17.599], [8.994, 5.445, 17.662], [7.402, 6.596, 17.251], [9.091, 5.837, 22.855], [0.343, 1.732, 22.426], [5.595, 9.65, 21.32], [5.679, 1.551, 18.984], [5.593, 5.841, 22.852], [2.27, 6.948, 18.491], [9.076, 6.816, 19.14], [1.766, 4.196, 19.136], [7.346, 0.264, 21.028], [5.593, 3.028, 22.8], [9.094, 3.024, 22.808], [2.093, 9.653, 21.316], [2.09, 8.28, 22.788], [0.343, 8.24, 20.836], [7.344, 6.986, 22.425], [0.343, 0.267, 21.03], [9.093, 4.396, 21.333], [7.353, 2.987, 20.847], [5.59, 8.282, 22.794], [2.015, 9.34, 19.227], [3.844, 8.241, 20.836], [0.086, 3.992, 16.996], [1.834, 5.324, 17.362], [7.36, 9.358, 17.243], [9.074, 1.552, 18.875], [5.682, 0.164, 17.355], [7.414, 1.448, 16.894], [7.348, 8.236, 20.838], [3.842, 5.514, 21.04], [4.752, 7.357, 16.793], [3.847, 0.267, 21.032], [5.594, 4.402, 21.33], [2.095, 3.027, 22.8], [9.084, 9.342, 19.158], [9.086, 4.09, 19.172], [4.593, 1.984, 16.8], [0.342, 6.988, 22.422], [5.524, 10.087, 15.348], [3.966, 8.118, 18.704], [9.092, 0.58, 22.846], [7.273, 4.089, 17.141], [7.345, 5.513, 21.039], [2.091, 4.4, 21.329], [3.845, 2.989, 20.843], [0.608, 0.542, 13.517], [3.322, 4.79, 13.167], [7.284, 1.898, 11.425], [5.958, 2.738, 15.068], [10.136, 2.501, 15.053], [5.443, 8.116, 15.052], [9.143, 6.174, 13.363], [0.136, 6.537, 17.206], [2.585, 0.661, 13.87], [6.983, 6.934, 14.593], [3.834, 9.792, 17.561]]}, "structure_after_r2SCAN": {"cell_angstrom": [10.5, 10.5, 28.0], "elements": "O O O O O Si Si O Si Si Si Si O O O O O O Si O O O Si O Si Si O Si Si O O O O O O Si O O O O Si O O O O Si Si Si O O O Si Si Si O O O O O O O Si O O O Si O O Si Si O O Hf Hf O Hf Hf O Hf O O O O O Hf O O O O Hf O O Hf Hf Hf Hf Hf O Hf O O Hf Hf O O O O O O O O Hf O O Hf O Hf O O O O O Hf O O Hf O O O O O Hf O O O O Hf O Hf O O O Hf O O O O La La Zr O O Zr O O", "tags": "11100010101011010011110001001100010111001110101101010011110111000111000021212112221112111112212111112221211122222222222121111112212221112112122211111111111", "positions_angstrom": [[6.924, 0.663, 9.143], [1.615, 7.415, 10.061], [9.897, 2.423, 11.725], [3.056, 2.138, 5.267], [9.836, 2.84, 7.559], [6.588, 8.017, 8.516], [9.394, 7.309, 12.333], [6.633, 6.939, 7.312], [2.864, 8.188, 9.353], [5.746, 5.693, 6.824], [7.537, 5.604, 13.655], [9.728, 3.36, 6.005], [9.021, 0.072, 10.489], [3.405, 9.75, 12.746], [7.892, 8.933, 8.362], [3.996, 2.088, 13.562], [4.562, 0.267, 6.434], [6.863, 2.815, 7.5], [6.637, 7.344, 11.569], [2.093, 2.612, 11.79], [7.585, 4.086, 14.212], [6.404, 7.322, 9.96], [1.737, 2.535, 6.1], [1.404, 1.349, 7.176], [3.181, 6.99, 6.68], [0.678, 6.056, 10.059], [0.522, 5.616, 8.509], [4.098, 9.515, 7.301], [8.776, 1.215, 11.628], [8.687, 0.435, 13.032], [2.936, 9.624, 8.452], [5.341, 8.984, 8.19], [10.031, 4.957, 6.13], [1.705, 2.646, 14.34], [1.696, 6.51, 6.278], [0.757, 2.929, 10.906], [3.878, 8.472, 10.537], [9.214, 10.192, 15.299], [3.284, 7.019, 8.314], [5.412, 4.876, 8.185], [4.517, 9.394, 11.675], [0.673, 1.977, 9.589], [6.68, 5.856, 12.224], [1.871, 3.975, 6.869], [4.87, 4.759, 15.4], [6.883, 3.196, 5.905], [3.59, 5.497, 14.636], [2.782, 3.125, 13.195], [3.531, 8.483, 6.178], [2.263, 5.446, 15.544], [0.426, 2.668, 5.145], [9.779, 9.96, 13.819], [5.512, 3.273, 8.3], [0.095, 1.511, 8.132], [10.011, 6.682, 10.975], [8.065, 8.05, 11.808], [3.992, 6.987, 14.173], [10.11, 8.501, 13.188], [6.562, 4.777, 5.775], [5.184, 0.266, 11.078], [0.88, 4.545, 10.709], [8.31, 10.346, 9.028], [9.449, 0.382, 8.034], [4.343, 6.039, 6.1], [8.344, 2.953, 5.297], [6.156, 1.355, 10.396], [5.448, 2.689, 9.807], [5.641, 8.404, 12.325], [0.892, 5.282, 6.97], [4.426, 1.811, 6.058], [4.299, 2.592, 7.481], [5.72, 2.302, 5.21], [7.128, 1.416, 22.447], [0.11, 2.455, 18.716], [1.875, 0.272, 22.866], [0.118, 7.67, 18.761], [3.627, 1.422, 22.447], [5.497, 9.084, 19.188], [8.833, -0.236, 17.395], [1.872, 5.526, 22.874], [0.124, 2.676, 20.868], [8.875, 7.965, 22.816], [5.49, 3.819, 19.183], [0.078, 9.059, 17.323], [3.801, 2.543, 18.655], [5.38, 0.272, 22.87], [2.238, -0.251, 15.668], [5.342, 6.512, 19.115], [2.015, 1.437, 18.667], [7.134, 2.406, 18.726], [0.063, 1.142, 17.038], [0.122, 5.201, 21.06], [3.622, 6.676, 22.444], [1.712, -0.231, 17.554], [8.875, 9.333, 21.338], [5.42, 5.21, 17.53], [7.108, 7.718, 18.788], [3.561, 4.28, 17.634], [8.788, 5.178, 17.688], [7.188, 6.318, 17.272], [8.872, 5.524, 22.877], [0.124, 1.418, 22.447], [5.376, 9.337, 21.341], [5.459, 1.268, 19.018], [5.374, 5.528, 22.874], [2.063, 6.672, 18.518], [8.854, 6.524, 19.162], [1.562, 3.911, 19.152], [7.127, -0.05, 21.049], [5.374, 2.714, 22.821], [8.876, 2.71, 22.83], [1.874, 9.339, 21.338], [1.872, 7.967, 22.81], [0.124, 7.927, 20.857], [7.125, 6.673, 22.446], [0.124, -0.046, 21.052], [8.874, 4.083, 21.355], [7.134, 2.673, 20.868], [5.371, 7.968, 22.816], [1.784, 9.046, 19.249], [3.626, 7.928, 20.858], [-0.092, 3.728, 16.999], [1.648, 5.072, 17.384], [7.12, 9.067, 17.201], [8.87, 1.253, 18.886], [5.457, -0.085, 17.394], [7.205, 1.174, 16.93], [7.13, 7.922, 20.86], [3.624, 5.2, 21.061], [4.597, 7.149, 16.865], [3.628, -0.046, 21.054], [5.375, 4.088, 21.352], [1.877, 2.713, 22.822], [8.846, 9.053, 19.151], [8.874, 3.795, 19.179], [4.42, 1.77, 16.822], [0.123, 6.675, 22.444], [5.276, 9.899, 15.368], [3.758, 7.848, 18.732], [8.874, 0.267, 22.868], [7.05, 3.805, 17.16], [7.127, 5.2, 21.06], [1.872, 4.086, 21.35], [3.627, 2.676, 20.865], [0.601, 0.381, 13.601], [3.244, 4.648, 13.252], [7.304, 1.868, 11.429], [5.894, 2.582, 15.155], [10.079, 2.297, 15.06], [5.414, 7.918, 15.179], [9.092, 6.045, 13.297], [-0.075, 6.26, 17.238], [2.588, 0.498, 14.011], [6.97, 6.802, 14.594], [3.625, 9.557, 17.638]]}, "run_times": ["melt and quench of 2 cells with the learned potential PET-MAD, 64 runs (155 atoms): 3,767 to 5,596 s each on 4 vCPUs (AMD EPYC, Intel Xeon).", "r²SCAN relaxation, 128 runs (155 atoms): 109 to 782 s each on 16 vCPUs (AMD EPYC, Intel Xeon).", "HSE06 single point, 3 runs (155 atoms): 532 to 714 s each on 16 vCPUs (AMD EPYC, Intel Xeon)."]}